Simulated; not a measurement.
{"formula": "Sr2CuGe3", "space_group": "Fmmm", "property": "phonon-limited electrical resistivity", "method": {"name": "Harmonic phonons and their coupling to the electrons by linear response in r²SCAN, without spin–orbit coupling, and then the Boltzmann equation, whose result our own script scales to the converged plasma energy", "program": "dft", "known_error": "In our tests it gave 0.35 to 1.6 times the measured resistivities of 37 compounds, and typically 0.85 times."}, "notes": ["The mesh of phonons stands for a supercell 15 Å wide. The electrons' smearing of 0.4 eV, with which the phonons were calculated, can hide a weak charge-density wave. For the sums over the Fermi surface, the phonons and their coupling were interpolated onto a much denser mesh.", "The resistivity that is given without an axis is the inverse of the conductivity's mean over directions, the mean free path is a mean too, and the plasma energy a root mean square.", "In our tests on 20 superconductors, λ in r²SCAN was typically 1.5 times the value inferred from experiment."], "caution": "Some of these results are doubtful; see the notes after them.", "values": {"resistivity_300K_microohm_cm": 56, "resistivity_by_axis_300K_microohm_cm": {"a": 45, "b": 100, "c": 45}, "resistivity_rise_300K_percent_per_K": 0.35, "resistivity_77K_microohm_cm": 10, "resistivity_of_8nm_wire_along_best_of_three_axes_300K_microohm_cm": 110, "current_weighted_mean_free_path_300K_nm": 14, "drude_lifetime_300K_fs": 30, "electronic_thermal_conductivity_by_wiedemann_franz_300K_W_per_m_K": 13, "plasma_energy_eV": 1.7, "plasma_energy_by_axis_eV": {"a": 1.9, "b": 1.4, "c": 1.8}, "root_mean_square_fermi_speed_1e6_m_per_s": 0.48, "states_of_both_spins_at_fermi_level_per_eV_per_atom": 0.12, "electron_phonon_coupling_lambda": 0.13, "transport_electron_phonon_coupling": 0.14, "phonon_energy_below_which_half_of_the_transport_coupling_lies_meV": 13, "phonon_energy_below_which_half_of_the_resistivity_at_77K_lies_meV": 12}, "structure": {"cell": {"a": 8.431, "b": 9.311, "c": 14.602}, "sites": [["Sr", "8f", 0.25, 0.25, 0.25], ["Sr", "8h", 0, 0.2432, 0], ["Cu", "8i", 0, 0, 0.3334], ["Ge", "8i", 0, 0, 0.1705], ["Ge", "16n", 0.2427, 0, 0.4151]], "relaxed_in": "r²SCAN", "starting_structure": "a calculated one, made by putting other elements into a structure from the Materials Project or the Crystallography Open Database and relaxing it with the learned potential PET-OMat"}, "ground_state": {"method": "r²SCAN", "program": "dft", "energy_above_hull_meV_per_atom": 0, "magnetic_order": "none"}, "notes_on_the_results": {"notes": ["The density of states is averaged over much less than 0.1 eV, and a mean over that range differs from it.", "In μΩ cm, the resistivity is 1207 times the transport coupling, λ_tr, over the square of the plasma energy in eV, times 0.97 for how fully 300 K excites the phonons, and times 1.01 for the rest: the current favours the states that scatter least, and the bands change within kT of the Fermi level. The rise with temperature and the value at 77 K are by Ziman's formula, which at 77 K lay 10 to 80% above the full Boltzmann equation in our tests.", "The wire is a square one along c, the best of three directions at right angles, whose walls scatter every electron diffusely. Wires in other directions may differ: in our two tests on cubic metals, they gave up to 7% more in NiAl, and about twice as much in ReO₃.", "The mean free path isn't scaled to the converged plasma energy, and its convergence with the mesh for the Fermi surface wasn't checked. With an eighth of the points on the mesh for the Fermi surface, the resistivity comes out within 1%, and the wire's differs by under 1%. The full mesh's density of states is within 3% of the converged one. The phonons' own mesh wasn't refined. The phonons were calculated directly at none of the wavevectors that would double the primitive cell, so an instability there could be missed."]}, "run_times": {"this_property": ["r²SCAN single point (12 atoms, 32 k-points): 12 s on 4 vCPUs (Intel Xeon).", "r²SCAN single point (12 atoms, 360 k-points): 19 s on 16 vCPUs (Intel Xeon).", "r²SCAN relaxation (12 atoms, 147 k-points, 2 steps): 8 s on 16 vCPUs (Intel Xeon).", "r²SCAN DFPT electron–phonon coupling with its ground state, Boltzmann resistivity and Eliashberg equations (12 atoms, 72 k-points, 9-point q-mesh, 1,944-point fine k- and q-mesh): 96 min on 60 vCPUs (Intel Xeon).", "Together these used 96 vCPU-hours."]}}